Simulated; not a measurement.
{"formula": "BiO(NO3)", "space_group": "Aem2", "property": "second-order optical susceptibility", "method": {"name": "r²SCAN perturbation theory to third order, for the electrons at low frequency with the ions held, on the structure from r²SCAN+rVV10", "program": "The DFT code, with our own scripts for the figures over directions", "known_error": "In our tests on 17 crystals with gaps over 1.5 eV in r²SCAN, a main entry was typically 15% from the one measured with infrared light and at worst 3 times it, in NaNO₂, and small entries were far rougher."}, "notes": ["The response has local fields but no excitons, and keeps r²SCAN's own gap, which is about 3.5 eV on its k-mesh, though a mesh can miss the band edges.", "d is half of χ⁽²⁾, in Voigt's notation with x, y and z along a, b and c. Symmetry, and Kleinman's at low frequency, gives the entries that aren't listed, and all change sign in the inverted crystal.", "A powder's d is Kurtz and Perry's root mean square over orientations, which ignores phase matching. The largest d is a size, without its sign.", "Miller's ratio is the powder's d over the cube of the mean linear susceptibility.", "A direction in square brackets is a lattice vector's.", "Where a cation has a lone pair, as Pb, Bi and Sn can, r²SCAN can greatly overstate the polar distortion, as it did in PbTiO₃ and Sn₂P₂S₆.", "The tests that give the known error had no compound of Bi.", "The values leave out spin–orbit coupling.", "The remaining notes are on the crystal's structure and ground state.", "Without spin–orbit coupling, a wide gap in r²SCAN+rVV10 of an oxide of Bi is typically within about 10% of the measured edge of absorption.", "With spin–orbit coupling a gap in r²SCAN+rVV10 is usually too narrow, so it needn't be nearer the real one than the gap without."], "caution": "The crystal's structure or ground state is in some doubt; see the notes after the results.", "values": {"powder_d_pm_per_V": 1.92, "largest_d_with_pump_and_harmonic_polarised_alike_pm_per_V": 2.78, "light_polarised_for_that_d": "along [101]", "d_pm_per_V": {"d31": 2.61, "d32": -1.69, "d33": -1.38}, "refractive_indices_for_light_polarised": {"along a": 1.943, "along b": 2.126, "along c": 1.963}, "miller_ratio_pm_per_V": 0.068}, "structure": {"cell": {"a": 9.434, "b": 5.762, "c": 5.763}, "sites": [["Bi", "4c", 0.1285, 0.25, 0], ["N", "4c", 0.3586, 0.25, 0.3599], ["O", "4a", 0, 0, 0.2079], ["O", "4c", 0.4629, 0.25, 0.4771], ["O", "8d", 0.2975, 0.0626, 0.2906]], "relaxed_in": "r²SCAN+rVV10", "starting_structure": "a calculated one, made by putting other elements into a structure from the Materials Project or the Crystallography Open Database and relaxing it with the learned potential PET-OMat"}, "ground_state": {"method": "r²SCAN+rVV10", "program": "dft", "energy_above_hull_meV_per_atom": 43, "magnetic_order": "none"}, "notes_on_the_results": {"notes": ["The remaining notes are on the crystal's structure and ground state.", "The crystal lies 43 meV per atom above another structure of this formula, one built by analogy with a form of YNO₄, in space group Pcca."]}, "run_times": {"this_property": ["r²SCAN DFPT Raman tensors and χ⁽²⁾ with their ground state (12 atoms, 32 k-points, 75-point k-mesh for the density and further k-points of its own for the field's response): 54 s on 16 vCPUs (AMD EPYC)."]}}